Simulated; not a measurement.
{"formula": "SrNb4O11", "space_group": "P6_322", "property": "point defect", "of": {"defect": "O vacancy", "site": ["O", "12i", 0.0626, 0.4367, 0.6538]}, "method": {"name": "HSE06 supercell at one k-point, with the atoms held where r²SCAN left them after a search in PBEsol, and corrected for its size", "program": "VASP 6.6.1, with our DFT code for the band gap and the permittivities, and pydefect 0.10.1 for the correction", "known_error": "Seven anion vacancies' levels were 0.5 eV from measured ones on average."}, "notes": ["In such a compound of Nb, HSE06's gap may be too wide as well as too narrow, and the levels' depths err with it.", "The remaining notes are on the crystal's structure and ground state.", "In a wide-gap oxide of Ti, V, Nb, Ta, Mo or W, the gap in r²SCAN is typically 0 to 15% below the measured edge of absorption, by our tests."], "caution": "Some of these results are doubtful; see the notes after them.", "structure": {"cell": {"a": 6.28, "c": 12.35}, "sites": [["Sr", "2c", "1/3", "2/3", 0.25], ["Nb", "2d", "1/3", "2/3", 0.75], ["Nb", "6g", 0.6446, 0, 0], ["O", "4f", "1/3", "2/3", 0.0346], ["O", "6g", 0.2425, 0, 0], ["O", "12i", 0.0626, 0.4367, 0.6538]], "relaxed_in": "r²SCAN", "starting_structure": "a guess, made by putting other elements into another crystal's structure, and relaxing or resizing it with learned potentials"}, "values": {"host_band_gap_eV": 4.2, "stable_charges": [2, 1, 0], "further_charges_may_be_stable": true, "transition_levels": [{"charges": "+2/+1", "above_valence_band_eV": 3.89, "below_conduction_band_eV": 0.31}, {"charges": "+1/0", "above_valence_band_eV": null, "below_conduction_band_eV": null}]}, "ground_state": {"method": "r²SCAN", "program": "our DFT code", "energy_above_hull_meV_per_atom": 0, "magnetic_order": "none"}, "notes_on_the_results": {"notes": ["Charges from +2 to 0 were calculated, in a supercell of 96 atoms whose images lie 10.9 Å apart. There, at one mean-value k-point, away from Γ, VASP relaxed seven defect structures with PBEsol, and then, with r²SCAN, the best at each charge that the defect held. A relaxation stops, often at its first step in the second functional, once it is predicted to gain under 4 meV more in the first or 8 meV in the second, and that gain is counted. One that runs out of steps may have up to 50 meV left. The size correction (after Kumagai and Oba) uses a static permittivity of 82 to over 200 by axis. Of three sites it is on the one that is lowest at a charge of +2, by 0.05 and 0.11 eV in PBEsol. Its other charges were started only there, and on another site its levels may differ.", "VASP then ran HSE06 on two of the defect's structures and on the perfect cell, with the atoms held. Those are the states that were stable in r²SCAN or might become so, and the hybrid hasn't tested any other charge. The valence-band top is the perfect cell's highest level, moved by r²SCAN's step from its k-point to the true top, and the gap of 4.2 eV is HSE06's by our DFT code.", "As the Fermi level rises through the gap, the defect's charge goes from +2 to +1, then 0. (+2/+1) lies 3.89 eV above the valence-band top and 0.31 eV below the conduction-band bottom. (+1/0) isn't settled: at a charge of 0, a further electron may well be held like the one before it, but this method can't show by how much. It isn't known whether the defect can turn negative.", "Counting from the valence-band top, the study from r²SCAN's energies, in the same gap, has (+2/+1) at 3.86 eV; (+1/0) not settled. That study's energy at a charge of +1 isn't plain r²SCAN's, whose self-interaction tends to spread a carrier. The trapped electron's energy is taken from its orbital, as calculated in the same structure without that carrier.", "At a charge of +2, its 2 nearest Nb (at first 1.96 to 1.98 Å away) move about 0.3 Å outwards. At a charge of +1, with one unpaired electron and 64% of the atoms' spin on one Nb, its 2 nearest Nb (at first 1.96 to 1.98 Å away) move about 0.25 Å outwards.", "With self-interaction taken out, the study in r²SCAN traps an electron 0.34 eV from the conduction-band bottom, at a charge of +1. Methods can differ by half an eV or more on such a carrier, even on one structure."]}, "run_times": {"this_property": ["Our DFT code, r²SCAN single point (32 atoms, 32 k-points): 16 s on 4 vCPUs (AMD EPYC).", "Our DFT code, HSE06 single point with band energies (32 atoms, 18 k-points, bands at 2 k-points): 89 s on 16 vCPUs (AMD EPYC).", "Our DFT code, r²SCAN single point with band energies (32 atoms, 75 k-points, bands at 4 k-points): 27 s on 4 vCPUs (AMD EPYC).", "Our DFT code, r²SCAN DFPT Γ-point phonons, permittivity and Born charges with their ground state (32 atoms, 32 k-points, further k-points of its own for the field's response): 83 s on 16 vCPUs (AMD EPYC).", "Our DFT code, r²SCAN DFPT Γ-point phonons with their ground state (32 atoms, 108 k-points): 3.6 min on 16 vCPUs (AMD EPYC).", "pydefect, finite-size charge corrections, 12 runs: 2 to 6 s each on 4 vCPUs (AMD EPYC), summing to 32 s.", "Its runs, timed or not, include those on the perfect crystal, and the semilocal search for the defect's structures."]}}